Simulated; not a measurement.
{"series": "Permittivity and gap: perovskite SrHfO₃ with 1 Bi for Sr and 1 M for Sr in 8 formula units, in the lowest arrangement found, stress-free", "what_changes": "M", "about": "These values are gathered from the members' own records, and the series may have further members that aren't given here. A pair of members is compared in the methods that have both. The methods disagree on it if two put it in opposite orders, each by more than any stated margin, and it's otherwise too close to tell if one is within that margin. Signs are counted likewise. A percentage is null where the mean size is within the margin. Agreement between methods doesn't show that they're right.", "quantities": [{"quantity": "1000 over the mean static permittivity", "methods_and_checks": ["DFT in VASP at 0 K, in small ordered cells, from structures that the learned potential PET-MAD proposed. Each functional has its own relaxations. A ferroelectric cell's permittivity is that of one frozen domain. So a dopant or strain that makes it more polar can lower it here, and yet raise it at room temperature, by bringing the Curie point nearer. No such permittivity has a check against measurements. Of the checks against measurements that bear on such cells, r²SCAN+rVV10 passed 2 and missed 1, as the members' records say. It missed the check of changes with doping and alloying. A doped cell is one arrangement in one shape of cell, either of which can decide the sign of a change."], "members": [{"member": "K", "note": "By formal charges, its ions' shifts give a polarisation in µC/cm² of 6.3 in r²SCAN+rVV10, 6 in PBEsol and 5.5 in the LDA. Its own record lists a doubt.", "r²SCAN+rVV10": 26.2, "PBEsol": 23.4, "LDA": 26.5}, {"member": "Li", "note": "By formal charges, its ions' shifts give a polarisation in µC/cm² of 15 in r²SCAN+rVV10, 15.2 in PBEsol and 14.6 in the LDA. Its own record lists a doubt.", "r²SCAN+rVV10": 23.3, "PBEsol": 20.9, "LDA": 17.5}, {"member": "Na", "note": "By formal charges, its ions' shifts give a polarisation in µC/cm² of 7.7 in r²SCAN+rVV10, 6.9 in PBEsol and 5.2 in the LDA. Its own record lists a doubt.", "r²SCAN+rVV10": 28.7, "PBEsol": 17.5, "LDA": 22.5}], "agreement": {"margin": 0.4, "all methods": {"on_each_member's_sign": {"agree": 3, "disagree": 0}, "on_each_pair's_order": {"agree": 1, "disagree": 2}}, "PBEsol against r²SCAN+rVV10": {"on_each_member's_sign": {"agree": 3, "disagree": 0}, "on_each_pair's_order": {"agree": 1, "disagree": 2}, "mean_difference": -5.47, "mean_absolute_difference_as_percent_of_the_mean_size": 21.0, "mean_absolute_difference_in_changes_between_members_as_percent_of_their_mean_size": 163.0}, "LDA against r²SCAN+rVV10": {"on_each_member's_sign": {"agree": 3, "disagree": 0}, "on_each_pair's_order": {"agree": 2, "disagree": 1}, "mean_difference": -3.9, "mean_absolute_difference_as_percent_of_the_mean_size": 15.7, "mean_absolute_difference_in_changes_between_members_as_percent_of_their_mean_size": 120.4}}}, {"quantity": "the permittivity between fields of ±1 MV/cm along the most polarisable axis", "methods_and_checks": ["DFT in VASP at 0 K, in small ordered cells, from structures that the learned potential PET-MAD proposed. Each functional has its own relaxations. For such cells it has no check against measurements. A doped cell is one arrangement in one shape of cell, either of which can decide the sign of a change."], "members": [{"member": "K", "note": "Its own record lists a doubt.", "r²SCAN+rVV10": 36.0, "PBEsol": 92.1, "LDA": 48.5}, {"member": "Li", "note": "The field switches it in r²SCAN+rVV10 and PBEsol. Its own record lists a doubt.", "r²SCAN+rVV10": 99.0, "PBEsol": 97.9, "LDA": 84.1}, {"member": "Na", "note": "The field switches it in PBEsol. Its own record lists a doubt.", "r²SCAN+rVV10": 42.4, "PBEsol": 102.0, "LDA": 66.1}], "agreement": {"margin": 2.5, "all methods": {"on_each_member's_sign": {"agree": 3, "disagree": 0}, "on_each_pair's_order": {"agree": 2, "disagree": 1}}, "PBEsol against r²SCAN+rVV10": {"on_each_member's_sign": {"agree": 3, "disagree": 0}, "on_each_pair's_order": {"agree": 2, "disagree": 1}, "mean_difference": 38.2, "mean_absolute_difference_as_percent_of_the_mean_size": 65.8, "mean_absolute_difference_in_changes_between_members_as_percent_of_their_mean_size": 96.3}, "LDA against r²SCAN+rVV10": {"on_each_member's_sign": {"agree": 3, "disagree": 0}, "on_each_pair's_order": {"agree": 3, "disagree": 0}, "mean_difference": 7.1, "mean_absolute_difference_as_percent_of_the_mean_size": 28.8, "mean_absolute_difference_in_changes_between_members_as_percent_of_their_mean_size": 61.3}}}, {"quantity": "the gap, in eV", "methods_and_checks": ["DFT in VASP at 0 K, in small ordered cells, from structures that the learned potential PET-MAD proposed. Each functional has its own relaxations, but for the hybrids and any G₀W₀, which are on the r²SCAN+rVV10 structures. Of the checks against measurements that bear on such cells, HSE06 passed 1 and missed none, as the members' records say. A doped cell is one arrangement in one shape of cell, either of which can decide the sign of a change."], "members": [{"member": "K", "note": "Its own record lists a doubt.", "r²SCAN+rVV10": 4.69, "PBEsol": 4.08, "LDA": 4.01, "HSE06": 5.64, "dielectric-dependent hybrid": 6.09}, {"member": "Li", "note": "Its own record lists a doubt.", "r²SCAN+rVV10": 4.52, "PBEsol": 3.98, "LDA": 3.93, "HSE06": 5.48, "dielectric-dependent hybrid": 5.95}, {"member": "Na", "note": "Its own record lists a doubt.", "r²SCAN+rVV10": 4.51, "PBEsol": 4.0, "LDA": 3.96, "HSE06": 5.38, "dielectric-dependent hybrid": 5.85}], "agreement": {"margin": 0.02, "all methods": {"on_each_member's_sign": {"agree": 3, "disagree": 0}, "on_each_pair's_order": {"agree": 2, "disagree": 1}}, "PBEsol against r²SCAN+rVV10": {"on_each_member's_sign": {"agree": 3, "disagree": 0}, "on_each_pair's_order": {"agree": 2, "disagree": 0, "too_close_to_tell": 1}, "mean_difference": -0.553, "mean_absolute_difference_as_percent_of_the_mean_size": 12.1, "mean_absolute_difference_in_changes_between_members_as_percent_of_their_mean_size": 55.6}, "LDA against r²SCAN+rVV10": {"on_each_member's_sign": {"agree": 3, "disagree": 0}, "on_each_pair's_order": {"agree": 2, "disagree": 0, "too_close_to_tell": 1}, "mean_difference": -0.607, "mean_absolute_difference_as_percent_of_the_mean_size": 13.3, "mean_absolute_difference_in_changes_between_members_as_percent_of_their_mean_size": 72.2}, "HSE06 against r²SCAN+rVV10": {"on_each_member's_sign": {"agree": 3, "disagree": 0}, "on_each_pair's_order": {"agree": 2, "disagree": 0, "too_close_to_tell": 1}, "mean_difference": 0.927, "mean_absolute_difference_as_percent_of_the_mean_size": 20.3, "mean_absolute_difference_in_changes_between_members_as_percent_of_their_mean_size": 50.0}, "dielectric-dependent hybrid against r²SCAN+rVV10": {"on_each_member's_sign": {"agree": 3, "disagree": 0}, "on_each_pair's_order": {"agree": 2, "disagree": 0, "too_close_to_tell": 1}, "mean_difference": 1.39, "mean_absolute_difference_as_percent_of_the_mean_size": 30.4, "mean_absolute_difference_in_changes_between_members_as_percent_of_their_mean_size": 50.0}}}]}